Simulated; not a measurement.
{"formula": "Nb7Ni6", "space_group": "R-3m", "property": "magnetic ordering temperature, exchange couplings and magnons", "method": {"name": "r²SCAN linear response, with a classical Monte Carlo", "program": "The DFT code and UppASD 6.0.2"}, "notes": ["The spins are turned slightly, with all the electrons free to relax, and the energy is mapped on E = −Σ J e·e over pairs of unit vectors, so a positive J favours parallel spins.", "The response is on a k-mesh of 500 points, with 142 empty bands and a smearing of 0.1 eV.", "The model leaves out anisotropy, which can hold a collinear order against a small gain.", "The Curie–Weiss temperature is much rougher than an ordering temperature, and can have the wrong sign where couplings compete.", "A coupling's neighbours are the number of such pairs that an atom of its first site has, on average."], "caution": "Some of these results are doubtful; see the notes after them.", "structure": {"cell": {"a": 4.903, "c": 26.81}, "sites": [["Nb", "3a", 0, 0, 0], ["Nb", "6c", 0, 0, 0.1642], ["Nb", "6c", 0, 0, 0.3468], ["Nb", "6c", 0, 0, 0.4513], ["Ni", "18h", 0.1637, 0.8363, 0.745]], "relaxed_in": "r²SCAN", "starting_structure": "a calculated one from the Materials Project"}, "values": {"curie_temperature_K": null, "mean_field_temperature_K": null, "curie_weiss_temperature_K": 40, "model_keeps_the_order": false, "magnon_bandwidth_meV": null, "mean_spins_with_what_they_induce_μB": {"Ni": 0.21}, "chief_couplings": [{"pair": "Ni–Ni", "distance_Å": 2.41, "neighbours": 2, "J_meV": 2.27}, {"pair": "Ni–Ni", "distance_Å": 2.5, "neighbours": 2, "J_meV": 0.78}, {"pair": "Ni–Ni", "distance_Å": 4.25, "neighbours": 4, "J_meV": 0.07}, {"pair": "Ni–Ni", "distance_Å": 4.74, "neighbours": 1, "J_meV": -0.28}, {"pair": "Ni–Ni", "distance_Å": 4.9, "neighbours": 2, "J_meV": 0.27}, {"pair": "Ni–Ni", "distance_Å": 4.9, "neighbours": 4, "J_meV": 0.11}, {"pair": "Ni–Ni", "distance_Å": 5.05, "neighbours": 2, "J_meV": 0.14}, {"pair": "Ni–Ni", "distance_Å": 5.09, "neighbours": 1, "J_meV": 0.5}, {"pair": "Ni–Ni", "distance_Å": 5.61, "neighbours": 4, "J_meV": 0.17}]}, "ground_state": {"method": "r²SCAN", "program": "dft", "energy_above_hull_meV_per_atom": 0, "magnetic_order": "ferromagnetic", "kind_of_order_is_decided_in_this_method": false}, "notes_on_the_results": {"notes": ["No d or f shell in it has a moment of over 0.25 μB, so the model takes the atoms with the largest moments for its spins. Such moments needn't act as rigid spins, so its temperatures may be far off.", "In this calculation it is a metal.", "All of one atom's couplings add up to: Ni +10.3 meV. The model fades them out between 7 and 14 Å, and each sum is of the faded ones, though the chief couplings are given whole.", "Cooled in UppASD, the model ends in another collinear order, 0.03 meV per spin below this order. That gain is 0.6% of the cooled state's energy. In that state the Ni–Ni pairs at 4.74 Å that are parallel in this order have a mean cosine of −1.00, and the Ni–Ni pairs at 5.33 Å that are parallel in this order have a mean cosine of −1.00.", "In a classical Monte Carlo (UppASD) the cooled state orders at 28 K, against 40 K in mean field. Since that state isn't the collinear order that was calculated, neither of its temperatures is given as a value. Couplings from small turns may not hold so far from the calculated order, so they suggest only that turning some spins would lower it. Its layers or chains are hardly coupled, or their couplings cancel, and a lone layer or chain of such spins never quite orders. So the Monte Carlo's figure is only an estimate: the temperature at which the order spreads across the finite sample that was simulated, or across one of its layers. Whether and where the real crystal orders would depend on its anisotropy and on quantum fluctuations, which are left out.", "The remaining notes are on the crystal's structure and ground state.", "The magnetic order is undecided, since the lowest states are too close to rank with confidence. DFT often gives a metal weak moments that the real one lacks, so this one's may not be real."]}, "run_times": {"this_property": ["r²SCAN single point (13 atoms, 100 k-points, spin-polarised, light settings): 34 s on 4 vCPUs (AMD EPYC).", "r²SCAN single point with exchange couplings (13 atoms, 500 k-points, spin-polarised): 59 min on 16 vCPUs (Intel Xeon).", "UppASD, classical Heisenberg Monte Carlo temperature scan with the model's ground state (6 spins and 1,104 couplings per cell, supercells of some thousands of spins): 3.5 min on 16 vCPUs (AMD EPYC).", "Together these used 17 vCPU-hours."]}}